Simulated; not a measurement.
{"material": "amorphous Si₄₂N₃₅H₂₃ at 2.465 g/cm³", "nominal_atomic_percent": {"H": 23.0, "N": 35.0, "Si": 42.0}, "how_its_cells_were_made": "Learned potentials (NEPs) cooled 6 melts of about 117 atoms (starting temperature 3400 to 4000 K) at 7.3 to 130 K/ps, at the stated density. Of several coolings of each, the amorphous one of lowest energy was annealed by the learned potential PET-MAD. The amorphous ones were 4 from NEP89 and 2 from the NEP fitted to PBEsol. VASP, in r²SCAN+rVV10 without spin, then relaxed each glass's atoms at 0 K. Springs hindered gas molecules from forming while it was hot. The density is an input. So fast a quench leaves far more dangling bonds than a real film has, and the composition may really crystallise or unmix.", "cell": "Number 4 of 6. One cell's values scatter about the glass's.", "atoms_in_the_cell": {"H": 27, "N": 41, "Si": 49}, "structure": {"method": "A learned potential's quench, last relaxed in r²SCAN+rVV10 by our DFT code.", "cubic_cell_side_angstrom": 11.003, "positions_angstrom": {"H": [[8.28, 4.13, 1.15], [4.07, 9.99, 7.61], [2.54, 9.61, 2.51], [1.9, 7.1, 2.22], [0.15, 9.51, 7.44], [6.1, 9.35, 7.49], [4.1, 1.6, 3.17], [8.26, 2.52, 2.8], [1.8, 9.07, 0.73], [7.63, 1.75, 5.28], [9.95, 1.99, 4.83], [5.32, 6.78, 3.89], [5.13, 3.21, 1.42], [10.38, 7.54, 1.76], [0.54, 4.11, 10.61], [8.87, 0.97, 3.78], [6.84, 4.7, 3.91], [4.39, 7.76, 2.04], [7.81, 8.71, 9.57], [9.46, 4.29, 9.96], [9.34, 0.66, 6.38], [9.67, 2.67, 8.15], [5.4, 3.51, 5.46], [2.42, 10.09, 9.64], [8.43, 9.31, 7.12], [0.38, 2.48, 9.27], [7.63, 0.34, 7.42]], "N": [[10.87, 10.44, 3.22], [8.48, 6.17, 8.44], [4.17, 3.57, 7.84], [5.8, 7.05, 9.85], [6.69, 0.06, 0.58], [7.82, 7.01, 3.11], [8.11, 1.92, 9.99], [3.94, 0.5, 0.72], [1.52, 4.17, 7.78], [8.59, 6.38, 0.24], [0.15, 6.2, 5.1], [2.67, 0.24, 5.88], [1.34, 8.77, 5.07], [6.71, 2.69, 7.54], [5.52, 0.37, 5.85], [4.14, 9.08, 4.93], [3.1, 7.64, 9.99], [2.62, 10.48, 3.07], [6.87, 8.95, 5.02], [2.84, 6.58, 4.58], [9.43, 4.73, 3.45], [6.04, 5.48, 7.1], [6.8, 8.44, 1.02], [2.55, 3.02, 1.18], [6.83, 4.37, 9.92], [8.38, 6.03, 5.63], [10.64, 3.04, 1.58], [4.14, 4.95, 10.78], [1.13, 0.81, 0.92], [6.18, 5.82, 1.3], [1.86, 6.68, 7.25], [1.24, 1.94, 3.45], [2.68, 1.92, 9.56], [9.32, 0.66, 1.17], [5.41, 1.62, 9.66], [9.6, 8.41, 4.72], [5.25, 9.55, 9.84], [5.5, 10.4, 2.97], [3.78, 5.23, 2.45], [1.21, 4.72, 3.07], [8.17, 9.77, 2.77]], "Si": [[8.05, 5.54, 4.03], [4.11, 1.99, 8.58], [9.77, 1.84, 9.39], [8.35, 5.25, 9.89], [3.09, 5.03, 7.82], [2.35, 5.96, 3.05], [6.77, 2.68, 9.32], [10.65, 8.62, 9.65], [0.35, 2.48, 4.9], [6.57, 8.51, 10.34], [4.1, 0.3, 6.89], [0.76, 5.56, 10.56], [10.2, 7.11, 0.35], [10.6, 1.64, 0.55], [1.21, 3.22, 2.27], [1.14, 0.43, 2.65], [0.75, 5.71, 8.18], [2.91, 5.9, 9.99], [7.47, 6.35, 7.07], [5.27, 0.16, 10.61], [6.75, 9.93, 1.86], [4.95, 6.42, 2.29], [2.58, 1.54, 0.25], [5.73, 5.5, 10.61], [2.63, 9.86, 4.86], [3.92, 4.03, 1.21], [10.97, 4.73, 4.26], [10.83, 9.61, 4.8], [8.13, 8.52, 3.91], [9.79, 7.03, 5.74], [4.52, 8.05, 9.14], [4.28, 7.37, 5.06], [9.3, 0.03, 2.75], [4.15, 0.33, 2.44], [4.65, 6.57, 7.18], [8.21, 0.43, 10.85], [1.55, 7.07, 5.63], [1.89, 8.85, 10.26], [6.94, 1.28, 6.5], [5.59, 3.84, 6.9], [7.15, 8.65, 6.74], [7.49, 6.92, 1.43], [1.28, 1.14, 6.53], [9.42, 10.51, 9.12], [1.52, 2.55, 8.36], [9.12, 3.56, 2.2], [5.59, 10.04, 4.71], [10.46, 10.75, 6.79], [9.95, 7.03, 8.03]]}}, "density": {"method": "It's an input.", "g_per_cm3": 2.46}, "pressure": {"method": "The static pressure at that density, in r²SCAN+rVV10 by our DFT code.", "known_error": "It was within 1.5 GPa of VASP's in 19 films. It depends on the quench, and isn't a prediction of a deposited film's stress.", "gpa": 3.3}, "thermal_conductivity": {"method": "Calculated by the harmonic theory of Allen and Feldman, in r²SCAN+rVV10 without spin, by our plane-wave PAW DFT code. That relaxed the cell's atoms again at its volume, to 0.003 eV/Å, and found its force constants by perturbation theory, at 500 eV and the k-point (¼, ¼, ¼). They were interpolated to 4×4×4 wavevectors, with the long-ranged forces of the Born charges. A mode's diffusivity sums its couplings to the others by the heat flux, and we gave that sum's delta function a Gaussian's standard deviation of 1.7 meV, which is four spacings of the lower half of the modes. The modes have Bose–Einstein statistics, and the structure is frozen at every temperature. Anharmonicity, the long free paths of sound waves, any electrons' heat and a film's interfaces are left out.", "known_error": "It failed its check, and can read far too low. For 17 films of silicon nitride, silicon and carbon at room temperature, it gave a median 0.7 of the measured value, and 0.4 to 1.0 for eight in ten. It told them apart no better than one constant does. Hydrogenated silicon came out at a third of the measured value, and a bulk diamond-like carbon at under a tenth. Three carbon films read 0.8 to 1.5 at room temperature, and 0.4 to 0.9 at 100 K.", "at_300_k_w_per_m_k": 0.914, "along_x_y_and_z_at_300_k_w_per_m_k": [1.01, 0.905, 0.822], "by_temperature_w_per_m_k": {"100 K": 0.393, "150 K": 0.589, "200 K": 0.731, "250 K": 0.835, "300 K": 0.914, "400 K": 1.02, "500 K": 1.09, "600 K": 1.13}}, "dielectric_response": {"method": "Perturbation theory in r²SCAN+rVV10 by our DFT code, on a shifted 2×2×2 mesh, with the ions' part from the harmonic modes at Γ. One soft mode can dominate that part in a cell.", "known_error": "These weren't checked against measurements, and defect levels in a quenched cell's gap can inflate them. In 16 cells the electronic constant was a median 7% above that of a method in VASP, and the static one 11%.", "electronic_dielectric_constant": 5.05, "static_dielectric_constant": 8.79, "mean_born_charges_e": {"H": -0.47, "N": -2.65, "Si": 2.47}}, "run_times": ["r²SCAN+rVV10 relaxation, perturbation theory with a field and Allen–Feldman sums in our DFT code (117 atoms): 829 s on 16 vCPUs (AMD EPYC)."]}